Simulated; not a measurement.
{"material": "amorphous SiO₂/largely crystalline HfO₂ with an oxide layer of 50% Bi and 50% Zr", "family": "dipole layers between amorphous silica and largely crystalline hafnia", "design": {"dopant": "Bi", "codopant": "Zr", "share": 50}, "added_cations_1e14_per_cm2": {"Bi": 3.63, "Zr": 3.63}, "method": "Learned potentials made this structure. NEP89 quenched the two films, and PET-MAD relaxed them, and then, with every mass set to 25 u, melted the middle of the stack at 5000 K, held it at 3200 K for 4.5 ps, cooled it to 1400 K in 9 ps and then to 100 K, and relaxed it. r²SCAN at 500 eV (PAW, Γ point, dipole correction) then relaxed it for up to 12 steps, towards 0.12 eV/Å. Atoms tagged 0 stayed where the potentials put them, and those tagged 2 moved as one body. The undoped stacks' and crystalline oxides' values were calculated beforehand in the DFT code, with the same PAW files. A threshold shift is the vacuum step of a blank, which is the same stack with a layer of HfO₂, less this stack's.", "check_against_measurements": "This method missed its check: for six elements, differences between mean shifts were 0.32 V off, where 0.25 was allowed and predicting no change gives 0.44. That supports a large change's direction, and not its size. The other quantities are unchecked. No measured shift was compared for Bi. No measured shift was compared for Zr.", "limits": "There is no silicon channel, gate metal or fixed charge, and the layer was put at the interface by hand. The potentials have no explicit long-range electrostatics. PET-MAD's energies favour large dipoles more than r²SCAN's do, so it probably exaggerates differences between layers. The slab's free faces can set its gap. The melt's height is fixed by an assumed volume for each oxide, which the added thickness mostly repeats.", "note": "This is one small glass. Its step scatters from glass to glass by 0.6 to 1.2 V, depending on the layer, so only the mean of many is a prediction. A state's shares are as the DFT code divides it among the atoms, and another division would give other shares.", "zero_of_the_shifts": "The blank only adds HfO₂ to HfO₂, which should shift nothing, yet its vacuum step lies 0.26 ± 0.05 V from that of the stack with no layer, for an unknown cause. So the zero of these shifts is unsure by about that much, and those from the blank were mostly more negative than the measured ones.", "threshold_shift_of_all_cells_V": {"mean": -0.333, "standard_error": 0.068, "cells": 127, "mean_from_the_stack_with_no_layer": -0.069}, "r2SCAN": {"vacuum_step_hafnia_less_silica_eV": -1.386, "slab_gap_eV": 3.313, "highest_filled_state_shares": {"O": 0.93, "Si": 0.0, "Hf": 0.04, "Bi": 0.02, "Zr": 0.0}, "lowest_empty_state_shares": {"O": 0.42, "Si": 0.01, "Hf": 0.05, "Bi": 0.5, "Zr": 0.03}, "threshold_shift_V": 0.215, "largest_force_left_eV_per_angstrom": 0.078, "dopants": {"Bi": {"effective_coordination_number": 3.79, "oxygen_bond_angstrom": 2.202, "share_of_its_oxygens_on_Si": 0.38, "share_of_its_oxygens_on_Hf": 0.46}, "Zr": {"effective_coordination_number": 5.47, "oxygen_bond_angstrom": 2.085, "share_of_its_oxygens_on_Si": 0.05, "share_of_its_oxygens_on_Hf": 0.79}}, "Si_O_Si_bridges": 44, "oxygens_on_one_Si": 8, "O_O_bonds": 0}, "structure_from_the_learned_potentials": {"cell_angstrom": [10.5, 10.5, 29.0], "elements": "O O O O O Si Si O O O O O O O Si O O Si O O O Si Si Si Si O O Si O O O Si O Si O O O O O O O Si O O O Si O Si O O Si Si O O Si O Si O O Si Si O O O Si O Si O O Si O Si Hf Hf Hf Hf Hf O O O O Hf O O Hf O Hf Hf Hf O O O O Hf O Hf O O O O O O O O O O O O O O O Hf Hf O Hf O Hf O O O Hf O Hf O O O O Hf O Hf O Hf Hf Hf O O O O O O O O O Hf O O O Bi Zr Bi Bi O O O O Zr Zr O O O O O O O Bi Zr", "tags": "1110111100111110000111101000101100000110110110000100000100101100011000012121212121222121221112221112222122112112122122121111221111112122122122111111111111111111111111", "positions_angstrom": [[3.555, 8.614, 12.829], [2.36, 7.346, 10.213], [1.956, 4.82, 9.967], [6.349, 4.383, 5.596], [6.796, 8.744, 9.423], [4.905, 7.677, 13.104], [1.613, 6.106, 10.939], [5.497, 7.498, 11.598], [3.03, 7.819, 5.949], [0.044, 4.913, 8.327], [10.344, 0.403, 9.673], [9.035, 6.408, 15.994], [9.747, 8.929, 12.36], [5.935, 1.899, 12.078], [2.819, 9.888, 12.098], [4.617, 9.996, 6.117], [5.6, 1.878, 5.603], [1.66, 4.864, 8.383], [2.139, 3.711, 7.351], [2.031, 5.538, 12.392], [8.016, 7.214, 11.387], [7.264, 2.475, 11.341], [2.458, 8.698, 9.287], [7.954, 4.515, 5.861], [6.672, 7.459, 10.508], [3.749, 8.804, 8.298], [10.024, 2.492, 7.282], [2.183, 3.877, 5.73], [8.446, 1.353, 11.25], [4.959, 3.397, 7.676], [1.449, 10.176, 12.907], [9.879, 1.706, 10.523], [3.728, 3.622, 5.3], [8.817, 10.15, 5.997], [9.662, 0.844, 5.265], [1.021, 2.878, 5.135], [1.15, 9.013, 8.295], [6.699, 2.855, 9.815], [6.479, 6.434, 9.233], [2.187, 6.271, 7.788], [0.07, 6.584, 11.206], [4.377, 1.99, 11.629], [5.723, 0.973, 8.075], [9.556, 8.423, 9.726], [2.576, 9.777, 10.496], [6.803, 7.678, 8.148], [1.872, 5.429, 5.321], [10.202, 9.527, 8.779], [5.679, 7.827, 6.979], [3.616, 3.229, 12.299], [5.149, 3.364, 6.048], [10.038, 2.383, 5.654], [9.385, 9.998, 7.498], [8.171, 4.303, 7.476], [5.798, 0.552, 6.493], [4.265, 2.066, 9.992], [9.48, 3.697, 8.224], [8.848, 3.365, 5.114], [0.572, 2.215, 11.466], [4.233, 8.568, 6.784], [9.508, 7.81, 11.212], [9.386, 3.015, 9.658], [7.244, 10.468, 6.114], [8.555, 5.945, 5.344], [9.135, 7.288, 6.063], [7.824, 3.64, 12.346], [5.432, 2.364, 8.889], [8.223, 7.359, 7.422], [0.26, 7.228, 6.241], [1.817, 6.752, 6.277], [8.934, 8.699, 5.262], [0.008, 9.769, 13.548], [0.895, 1.328, 23.449], [5.145, 4.817, 19.815], [3.489, 3.078, 22.364], [10.301, 8.528, 19.754], [8.738, 6.578, 22.341], [6.502, 4.817, 18.113], [2.373, 4.826, 22.069], [4.067, 3.093, 15.965], [7.618, 4.829, 22.056], [2.488, 3.008, 18.663], [4.86, 3.082, 23.838], [7.302, 10.072, 23.874], [6.154, 1.326, 23.46], [1.012, 3.096, 20.051], [3.49, 6.58, 22.362], [8.605, 1.173, 15.767], [8.736, 10.078, 22.34], [2.046, 3.075, 23.886], [6.191, 9.929, 19.698], [8.956, 6.444, 20.24], [6.269, 6.626, 19.959], [6.155, 4.828, 23.458], [10.104, 3.077, 23.816], [0.899, 4.825, 23.451], [9.751, 0.55, 14.212], [1.343, 4.884, 14.903], [1.118, 10.158, 20.12], [4.899, 1.334, 21.879], [4.9, 8.328, 21.878], [7.303, 6.578, 23.872], [2.045, 6.578, 23.878], [3.833, 1.352, 18.262], [7.619, 8.327, 22.054], [10.147, 1.331, 21.86], [9.124, 1.69, 17.768], [0.975, 6.791, 16.793], [10.147, 8.332, 21.861], [9.525, 3.389, 15.242], [6.398, 1.548, 18.015], [6.156, 8.325, 23.456], [7.695, 6.531, 18.525], [7.303, 3.079, 23.874], [0.898, 8.329, 23.449], [3.718, 6.451, 20.141], [3.488, 10.081, 22.361], [4.859, 10.081, 23.833], [6.288, 3.051, 20.0], [2.044, 10.078, 23.882], [2.425, 10.175, 18.617], [9.102, 10.163, 20.178], [5.267, 1.176, 19.781], [6.746, 0.582, 15.22], [10.106, 6.579, 23.816], [4.859, 6.579, 23.838], [3.737, 3.136, 20.241], [5.071, 8.324, 19.683], [0.968, 6.671, 19.607], [2.539, 6.483, 18.249], [9.107, 4.812, 18.175], [10.419, 4.883, 19.78], [8.736, 3.078, 22.341], [10.283, 1.319, 19.662], [2.371, 1.33, 22.066], [10.147, 4.826, 21.863], [3.405, 6.408, 16.332], [2.374, 8.331, 22.068], [4.897, 4.832, 21.878], [3.748, 10.121, 20.228], [10.103, 10.084, 23.815], [7.618, 1.327, 22.063], [6.316, 7.798, 17.588], [10.005, 8.225, 16.509], [1.256, 4.56, 18.007], [3.42, 8.339, 18.386], [7.097, 2.911, 15.922], [7.832, 4.3, 14.362], [6.387, 9.11, 15.945], [1.641, 3.373, 12.944], [2.258, 6.759, 14.475], [4.737, 10.09, 16.409], [8.474, 9.638, 16.226], [0.309, 8.713, 14.74], [3.843, 4.735, 18.201], [10.465, 4.989, 16.359], [5.284, 1.531, 16.365], [4.342, 6.319, 13.796], [1.314, 1.392, 18.193], [9.006, 8.025, 18.292], [5.958, 8.31, 14.17], [0.764, 9.131, 17.891], [8.978, 3.022, 20.127], [3.768, 0.652, 12.297], [4.938, 5.009, 16.143], [7.702, 3.094, 18.472]]}, "structure_after_r2SCAN": {"cell_angstrom": [10.5, 10.5, 29.0], "elements": "O O O O O Si Si O O O O O O O Si O O Si O O O Si Si Si Si O O Si O O O Si O Si O O O O O O O Si O O O Si O Si O O Si Si O O Si O Si O O Si Si O O O Si O Si O O Si O Si Hf Hf Hf Hf Hf O O O O Hf O O Hf O Hf Hf Hf O O O O Hf O Hf O O O O O O O O O O O O O O O Hf Hf O Hf O Hf O O O Hf O Hf O O O O Hf O Hf O Hf Hf Hf O O O O O O O O O Hf O O O Bi Zr Bi Bi O O O O Zr Zr O O O O O O O Bi Zr", "tags": "1110111100111110000111101000101100000110110110000100000100101100011000012121212121222121221112221112222122112112122122121111221111112122122122111111111111111111111111", "positions_angstrom": [[3.531, 8.668, 12.757], [2.284, 7.364, 10.225], [1.97, 4.806, 9.949], [6.349, 4.383, 5.596], [6.763, 8.728, 9.424], [4.786, 7.61, 12.96], [1.552, 6.078, 10.894], [5.379, 7.4, 11.468], [3.03, 7.819, 5.949], [0.044, 4.913, 8.327], [10.331, 0.375, 9.7], [8.812, 6.308, 15.518], [9.711, 8.964, 12.173], [5.96, 1.881, 12.018], [2.806, 9.951, 12.04], [4.617, 9.996, 6.117], [5.6, 1.878, 5.603], [1.66, 4.864, 8.383], [2.139, 3.711, 7.351], [1.944, 5.458, 12.328], [7.959, 7.2, 11.361], [7.264, 2.486, 11.249], [2.452, 8.7, 9.276], [7.954, 4.515, 5.861], [6.624, 7.417, 10.468], [3.749, 8.804, 8.298], [10.024, 2.492, 7.282], [2.183, 3.877, 5.73], [8.45, 1.37, 11.246], [4.959, 3.397, 7.676], [1.41, 10.217, 12.8], [9.884, 1.708, 10.516], [3.728, 3.622, 5.3], [8.817, 10.15, 5.997], [9.662, 0.844, 5.265], [1.021, 2.878, 5.135], [1.15, 9.013, 8.295], [6.703, 2.846, 9.74], [6.485, 6.405, 9.185], [2.187, 6.271, 7.788], [0.005, 6.542, 11.171], [4.401, 2.041, 11.598], [5.723, 0.973, 8.075], [9.526, 8.359, 9.626], [2.62, 9.813, 10.443], [6.803, 7.678, 8.148], [1.872, 5.429, 5.321], [10.202, 9.527, 8.779], [5.679, 7.827, 6.979], [3.717, 3.333, 12.25], [5.149, 3.364, 6.048], [10.038, 2.383, 5.654], [9.385, 9.998, 7.498], [8.171, 4.303, 7.476], [5.798, 0.552, 6.493], [4.256, 2.076, 9.97], [9.48, 3.697, 8.224], [8.848, 3.365, 5.114], [0.594, 2.231, 11.424], [4.233, 8.568, 6.784], [9.453, 7.776, 11.116], [9.379, 3.01, 9.65], [7.244, 10.468, 6.114], [8.555, 5.945, 5.344], [9.135, 7.288, 6.063], [7.755, 3.75, 12.146], [5.415, 2.36, 8.865], [8.223, 7.359, 7.422], [0.26, 7.228, 6.241], [1.817, 6.752, 6.277], [8.934, 8.699, 5.262], [-0.055, 9.799, 13.363], [0.576, 1.182, 23.058], [4.837, 4.677, 19.438], [3.171, 2.932, 21.973], [10.01, 8.407, 19.374], [8.419, 6.432, 21.95], [6.19, 4.727, 17.743], [2.054, 4.681, 21.677], [3.767, 2.964, 15.518], [7.299, 4.683, 21.665], [2.177, 2.862, 18.293], [4.542, 2.936, 23.446], [6.984, 9.926, 23.483], [5.836, 1.181, 23.069], [0.707, 2.947, 19.681], [3.172, 6.434, 21.97], [8.36, 1.116, 15.437], [8.417, 9.932, 21.949], [1.728, 2.93, 23.494], [5.888, 9.82, 19.359], [8.625, 6.277, 19.867], [5.941, 6.486, 19.632], [5.836, 4.682, 23.066], [9.786, 2.932, 23.425], [0.58, 4.68, 23.06], [9.645, 0.559, 13.99], [1.211, 4.799, 14.696], [0.822, 10.027, 19.75], [4.581, 1.188, 21.488], [4.581, 8.182, 21.486], [6.985, 6.432, 23.481], [1.727, 6.432, 23.487], [3.532, 1.231, 17.844], [7.3, 8.182, 21.662], [9.828, 1.186, 21.468], [8.836, 1.578, 17.411], [0.703, 6.696, 16.474], [9.829, 8.186, 21.47], [9.277, 3.351, 14.923], [6.098, 1.388, 17.649], [5.838, 8.18, 23.065], [7.379, 6.403, 18.219], [6.984, 2.933, 23.483], [0.58, 8.183, 23.057], [3.396, 6.296, 19.758], [3.169, 9.935, 21.969], [4.54, 9.935, 23.441], [5.987, 2.935, 19.596], [1.726, 9.933, 23.49], [2.122, 10.047, 18.235], [8.795, 10.026, 19.78], [4.949, 1.062, 19.396], [6.504, 0.506, 14.909], [9.787, 6.433, 23.424], [4.54, 6.434, 23.446], [3.437, 2.963, 19.856], [4.786, 8.211, 19.29], [0.634, 6.536, 19.256], [2.241, 6.345, 17.938], [8.797, 4.714, 17.774], [10.095, 4.728, 19.401], [8.417, 2.933, 21.95], [9.972, 1.185, 19.278], [2.053, 1.184, 21.675], [9.828, 4.68, 21.472], [3.178, 6.337, 16.072], [2.055, 8.186, 21.676], [4.579, 4.687, 21.487], [3.441, 10.01, 19.832], [9.784, 9.938, 23.423], [7.3, 1.182, 21.672], [6.01, 7.737, 17.343], [9.726, 8.113, 16.153], [0.956, 4.441, 17.68], [3.105, 8.214, 18.033], [6.868, 2.849, 15.688], [7.581, 4.337, 14.149], [6.19, 9.044, 15.705], [1.722, 3.271, 12.937], [2.043, 6.738, 14.258], [4.462, 9.968, 16.014], [8.252, 9.573, 15.899], [0.206, 8.718, 14.531], [3.537, 4.559, 17.824], [10.211, 4.89, 16.025], [4.975, 1.406, 15.989], [4.16, 6.282, 13.63], [1.003, 1.257, 17.81], [8.716, 7.857, 17.912], [5.927, 8.142, 13.979], [0.454, 9.013, 17.541], [8.667, 2.901, 19.726], [3.7, 0.753, 12.297], [4.638, 4.884, 15.783], [7.377, 2.974, 18.049]]}, "run_times": ["melt and quench of 2 cells with the learned potential PET-MAD, 64 runs (166 atoms): 2,964 to 5,564 s each on 4 vCPUs (AMD EPYC).", "r²SCAN relaxation, 128 runs (166 atoms): 110 to 725 s each on 16 vCPUs (AMD EPYC, Intel Xeon).", "HSE06 single point, 4 runs (166 atoms): 494 to 808 s each on 16 vCPUs (AMD EPYC, Intel Xeon)."]}